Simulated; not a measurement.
{"title": "On ZnF₂(110), one Zn atom takes 2 Me₂amd in exchange for the surface's halide", "sort": "ligand exchange", "process": "A model of a step in thermal atomic layer etching. Materials and reagents are varied systematically, so this pair needn't be a known or workable etch.", "surface": "ZnF₂(110). The reacting atom is one of the top Zn atoms, chosen for its low coordination. It starts with 5 F as neighbours, of which no F is terminal.", "notation": "Each energy is that of its equation's right side less the left, so it's negative where energy is released. What isn't in square brackets is a gas. Me₂amd is N,N'-dimethylacetamidinate.", "series": [{"series": "On fluorides and fluorinated surfaces, a metal atom takes 2 Me₂amd in exchange for the surface's halide", "what_changes": "the surface", "here": "ZnF₂(110)"}, {"series": "On the (110) face of a rutile difluoride, a metal atom takes 2 Me₂amd in exchange for the surface's halide", "what_changes": "the compound", "here": "ZnF₂"}, {"series": "On ZnF₂(110), one Zn atom takes 2 of an anionic ligand in exchange for the surface's halide", "what_changes": "the ligand", "here": "Me₂amd"}, {"series": "On ZnF₂(110), one Zn atom takes one Me₂amd after another", "what_changes": "their number", "here": 2}, {"series": "On fluorides and fluorinated surfaces, a metal atom takes as many Me₂amd as its valence", "what_changes": "the surface", "here": "ZnF₂(110)"}], "method": {"slab": "The slab was cut from the crystal, at r²SCAN+rVV10's lattice, as a stoichiometric and nonpolar one whose ending the learned potential PET-MAD chose. Both its sides were relaxed in r²SCAN+rVV10 before its lowest atoms were held. For this record DFT relaxed all but the 40 held atoms of the slab's 144 (Zn₄₈F₉₆), in a periodic cell of 13.24 by 14.13 Å at 62° (1.65 nm²) that is 30 Å high.", "dft": "Plane-wave PAW DFT in our DFT code, with a cutoff of 570 eV (around which the plane waves fade out), the Γ point alone, Gaussian smearing of 0.02 eV and a dipole correction. Each gas is one molecule in a box, at the same cutoff. Structures were converged on r²SCAN+rVV10's own forces, to 0.03 eV/Å unless a doubt says otherwise, by our optimiser, in which a learned potential only chooses the next point. Each energy is then a single point with a search for lower electronic states, magnetic ones included. The values in HSE06-D3(BJ), rev-vdW-DF2, RPBE and ωB97M-V are such single points on r²SCAN+rVV10's structures, and not those methods' own minima or saddles. RPBE has no dispersion term, so can put a state that dispersion binds, as it does a large adsorbed molecule, far too high.", "search": "Each changed surface was searched with the potential PET-MAD-S 1.6, learned from r²SCAN without spin, with D3(BJ) added, in 144 to 624 relaxations from random starts, short hot dynamics, ligands placed anew and hops of anions. Only forms in which every ligand is whole and bonded to the reacting atom, and no other metal atom has moved by over 1.6 Å, were counted. Those counts include a deeper search, from new starts and with more moves of anions, for the surface with 2 Me₂amd on its Zn atom and 2 F fewer and the surface without its Zn atom and 2 F. The vacancy was also searched without the limit on moves. More starts were then made from these states' forms and their relatives' (with other ligands, or more or fewer, on this slab or a like one), and most were first relaxed and ranked with a second learned potential. Such a start led DFT to the given form of [the surface with 1 Me₂amd on its Zn atom and 1 F fewer]. This record's counts and times leave out that ranking, and the starts that weren't kept. Molecules' shapes and spins were searched with the learned potential OrbMol-v2. DFT relaxed the lowest one or few of each, and its own lowest is given. A lower form may exist.", "crystal": "The bulk crystal is ZnF₂ in the space group P4_2/mnm, relaxed in r²SCAN+rVV10, with a 5×5×7 mesh of k-points."}, "known_errors": ["This sort missed our check against the temperatures at which chlorosilanes and TiCl₄ begin to etch fluoride powders, which tests only an order. Over 17 cases, the energy of an atom's whole removal from one flat face in r²SCAN+rVV10 put 28 of 38 like pairs (74%) in the measured order, where the mark was 75% and chance gives 50%. Those cases rest on seven slabs, and no other ligand or sort of surface was tested.", "A search with twice the effort and another seed led DFT to a form of one of the changed surfaces over 0.1 eV lower in 11 of 46 repeated cases (by up to 1.33 eV). Those repeats were made without any deeper search. On halides, slabs with 1.5 to 2.1 times the atoms changed 12 cases' energies by 0.076 eV on average (2.1% of their mean size), and by at most 0.22. VASP, on the same structures and where it found the same total moments, changed 26 cases' energies by 0.035 eV on average (1.3% of their mean size), and by at most 0.18. A finer k-mesh changed 24 cases' energies by 0.007 eV on average (0.2% of their mean size), and by at most 0.08.", "With two or more ligands on the atom, one search alone can miss a far lower form. ", "Molecules and crystals passed our check of the changes between like cases, against measured or tabulated enthalpies, which include the vibrations that these energies lack. r²SCAN+rVV10's mean errors, with their shares of the enthalpies' mean size, were 0.17 eV (5%) for 19 sublimations of halides, 0.10 eV (9%) for 13 gaseous dimers and adducts, 0.31 eV (33%) for 9 gas reactions that each exchange two to four F for Cl (half of it from InF₃ alone) and 0.33 eV (35%) for 4 reactions that form gaseous acetylacetonates. In the first two groups its values mostly lie above the enthalpies. On r²SCAN+rVV10's structures the four shares were 4, 8, 50 and 52% in HSE06-D3(BJ); 11, 10, 39 and 46% in rev-vdW-DF2; 43, 42, 41 and 53% in RPBE; 4, 5, 35 and 24% in ωB97M-V.", "Energies are electronic ones, extrapolated to no smearing, with no zero-point, thermal or entropy terms and no spin–orbit coupling. They hold for this slab and coverage, and the slab's size wasn't varied for this case.", "These are differences between minima. No barrier was calculated, nor any decomposition of the ligands, and each gas is the one written molecule, though some would condense or form larger ones."], "values": [{"quantity": "energy to take up the last ligand from its acid", "definition": "[the surface with 1 Me₂amd on its Zn atom and 1 F fewer] + H(Me₂amd) → [the surface with 2 Me₂amd on its Zn atom and 2 F fewer] + HF", "eV": {"r²SCAN+rVV10": 0.45, "HSE06-D3(BJ)": 0.52, "rev-vdW-DF2": 0.43, "RPBE": 1.65, "ωB97M-V": 0.41}, "agreement": "The 4 methods with dispersion agree on the sign, and span 0.11 eV, or 24% of r²SCAN+rVV10's value. RPBE, without dispersion, has the same sign as r²SCAN+rVV10."}, {"quantity": "energy for the atom to leave with its ligands", "definition": "[the surface with 2 Me₂amd on its Zn atom and 2 F fewer] → [the surface without its Zn atom and 2 F] + Zn(Me₂amd)₂", "eV": {"r²SCAN+rVV10": 4.08, "HSE06-D3(BJ)": 3.44, "rev-vdW-DF2": 3.23, "RPBE": -0.03, "ωB97M-V": 3.98}, "agreement": "The 4 methods with dispersion agree on the sign, and span 0.85 eV, or 21% of r²SCAN+rVV10's value."}, {"quantity": "energy for the atom to leave as its plain halide", "definition": "[the starting surface] → [the surface without its Zn atom and 2 F] + ZnF₂", "eV": {"r²SCAN+rVV10": 4.03, "HSE06-D3(BJ)": 3.59, "rev-vdW-DF2": 3.09, "RPBE": 1.83, "ωB97M-V": 3.85}, "agreement": "The 4 methods with dispersion agree on the sign, and span 0.94 eV, or 23% of r²SCAN+rVV10's value. RPBE, without dispersion, has the same sign as r²SCAN+rVV10."}, {"quantity": "energy of the whole removal from this site", "definition": "[the starting surface] + 2 H(Me₂amd) → [the surface without its Zn atom and 2 F] + Zn(Me₂amd)₂ + 2 HF", "eV": {"r²SCAN+rVV10": 3.95, "HSE06-D3(BJ)": 3.45, "rev-vdW-DF2": 3.15, "RPBE": 2.16, "ωB97M-V": 3.82}, "agreement": "The 4 methods with dispersion agree on the sign, and span 0.80 eV, or 20% of r²SCAN+rVV10's value. RPBE, without dispersion, has the same sign as r²SCAN+rVV10."}, {"quantity": "energy of the vacancy's healing", "definition": "[the surface without its Zn atom and 2 F] → [the surface without its Zn atom and 2 F, with its other metal atoms free to change sites]", "eV": {"HSE06-D3(BJ)": -0.65, "rev-vdW-DF2": -0.64, "RPBE": -0.57, "ωB97M-V": -0.68}}, {"quantity": "energy of the whole removal from the bulk crystal", "definition": "[one Zn atom's share of the bulk crystal] + 2 H(Me₂amd) → Zn(Me₂amd)₂ + 2 HF", "eV": {"r²SCAN+rVV10": 2.78, "HSE06-D3(BJ)": 2.44, "rev-vdW-DF2": 2.22, "RPBE": 1.6, "ωB97M-V": 2.7}, "agreement": "The 4 methods with dispersion agree on the sign, and span 0.56 eV, or 20% of r²SCAN+rVV10's value. RPBE, without dispersion, has the same sign as r²SCAN+rVV10."}], "notes": ["In the search for the surface with 2 Me₂amd on its Zn atom and 2 F fewer, the learned potential met a form 0.76 eV below its own lowest, in which a ligand broke up or bonded to another atom than a metal's, and which DFT didn't calculate. That form was passed over, so the state may be metastable.", "The energies of leaving and removal are to the vacancy at the atom's own site. Adding the energy of healing gives them once its neighbours have moved."], "states": {"about": "All of these are r²SCAN+rVV10's, unless a key names another method. An atom's number is its place in the cell, and a bonded neighbour is any atom within about 1.3 times the sum of the covalent radii. A slab's gap and edges are those of the whole thin slab at its k-points, surface states and underside included, so they aren't the material's own. Where a molecule has no bound empty level, its LUMO is a state of its box. The dipole is the whole cell's, and is positive where its positive end is on top. Numbers differ from state to state. Positions are those of the reacting atom, its ligands and their bonded neighbours, or of the atoms around a vacancy, with the vacuum along +z.", "each": [{"state": "the starting surface", "formula": "Zn₄₈F₉₆", "bonded_neighbours_Å": {"Zn43": "F87 1.96, F100 2.00, F120 2.00, F97 2.00, F123 2.00"}, "bonds_that_tie_it_to_the_surface_Å": {"Zn43": [1.96, 2.0, 2.0, 2.0, 2.0]}, "bader_charges_e": {"Zn43": 1.52}, "gap_eV": {"r²SCAN+rVV10": 3.79, "HSE06-D3(BJ)": 5.55}, "band_edges_from_the_vacuum_eV": {"r²SCAN+rVV10": {"highest_filled": -8.34, "lowest_empty": -4.55}, "HSE06-D3(BJ)": {"highest_filled": -9.63, "lowest_empty": -4.08}}, "dipole_e_Å": -0.05, "positions_Å": "Zn43 9.98 6.24 13.81; F87 9.83 6.24 11.85; F97 11.22 4.68 13.87; F100 11.22 7.80 13.88; F120 8.77 4.68 14.12; F123 8.77 7.80 14.12"}, {"state": "the surface with 1 Me₂amd on its Zn atom and 1 F fewer", "formula": "Zn₄₈C₄H₉N₂F₉₅", "other_starts_relaxed_by_dft_lie_higher_by_eV": [0.3, 0.34, 0.35, 0.4], "bonded_neighbours_Å": {"Zn43": "N144 1.97, F87 2.00, F100 2.09, F123 2.11, F97 2.12, F120 2.12"}, "bonds_that_tie_it_to_the_surface_Å": {"Zn43": [2.0, 2.09, 2.11, 2.12, 2.12]}, "ligands'_bonds_to_metal_atoms_Å": ["Me₂amd: N144–Zn43 1.97, N148–Zn22 2.15, N148–Zn24 2.12"], "rise_from_its_starting_place_Å": 0.11, "bader_charges_e": {"Zn43": 1.46, "N144": -1.29, "N148": -1.22, "sum over the ligands": -0.46}, "gap_eV": {"r²SCAN+rVV10": 2.66, "HSE06-D3(BJ)": 3.77}, "dipole_e_Å": 0.88}, {"state": "the surface with 2 Me₂amd on its Zn atom and 2 F fewer", "formula": "Zn₄₈C₈H₁₈N₄F₉₄", "other_starts_relaxed_by_dft_lie_higher_by_eV": [0.0, 0.01, 0.01], "bonded_neighbours_Å": {"Zn43": "N143 1.99, N162 2.29, F97 2.04, F122 2.06, F100 2.12"}, "bonds_that_tie_it_to_the_surface_Å": {"Zn43": [2.04, 2.06, 2.12]}, "ligands'_bonds_to_metal_atoms_Å": ["Me₂amd: N143–Zn43 1.99, N147–Zn44 1.95", "Me₂amd: N158–Zn42 1.94, N162–Zn36 2.05, N162–Zn43 2.29"], "rise_from_its_starting_place_Å": 0.55, "bader_charges_e": {"Zn43": 1.39, "N143": -1.27, "N147": -1.27, "N158": -1.3, "N162": -1.21, "sum over the ligands": -0.93}, "gap_eV": {"r²SCAN+rVV10": 1.68, "HSE06-D3(BJ)": 2.71}, "band_edges_from_the_vacuum_eV": {"r²SCAN+rVV10": {"highest_filled": -4.81, "lowest_empty": -3.13}, "HSE06-D3(BJ)": {"highest_filled": -5.37, "lowest_empty": -2.65}}, "dipole_e_Å": 1.27, "positions_Å": "Zn36 6.77 4.54 13.93; Zn42 10.11 3.10 13.87; Zn43 9.96 6.37 14.35; Zn44 10.01 9.31 14.00; F97 11.14 4.81 13.78; F100 11.27 7.78 13.47; F122 8.62 7.79 13.68; N143 10.63 6.94 16.13; C144 11.22 5.87 16.93; C145 10.65 8.18 16.62; C146 11.24 8.45 17.98; N147 10.13 9.20 15.94; C148 10.10 10.51 16.60; H149 10.67 5.70 17.86; H150 11.20 4.95 16.35; H151 12.27 6.05 17.17; H152 11.86 9.35 17.93; H153 10.46 8.62 18.72; H154 11.86 7.63 18.33; H155 9.79 10.45 17.64; H156 9.36 11.13 16.10; H157 11.07 11.02 16.56; N158 9.40 3.32 15.67; C159 9.79 2.22 16.55; C160 8.53 4.20 16.07; C161 7.91 4.05 17.42; N162 8.17 5.25 15.24; C163 7.48 6.33 15.99; H164 10.02 2.58 17.56; H165 9.01 1.46 16.60; H166 10.70 1.77 16.16; H167 8.53 4.52 18.19; H168 6.92 4.51 17.46; H169 7.80 3.00 17.67; H170 6.41 6.15 16.13; H171 7.61 7.28 15.48; H172 7.93 6.49 16.97"}, {"state": "H(Me₂amd)", "formula": "C₄H₁₀N₂", "other_starts_relaxed_by_dft_lie_higher_by_eV": [0.05], "bonded_neighbours_Å": {"H1": "N2 1.00"}, "bader_charges_e": {"H1": 0.39, "N6": -1.24}}, {"state": "HF", "formula": "HF", "bonded_neighbours_Å": {"H1": "F2 0.92"}, "bader_charges_e": {"H1": 0.72, "F2": -0.72}}, {"state": "the surface without its Zn atom and 2 F", "formula": "Zn₄₇F₉₄", "other_starts_relaxed_by_dft_lie_higher_by_eV": [0.1, 0.11], "bonded_neighbours_Å": {"F86": "Zn15 1.92, Zn17 1.93", "F96": "Zn42 1.90, Zn22 1.92", "F99": "Zn24 1.90, Zn43 1.91", "F119": "Zn42 1.91, Zn36 1.92", "Zn43": "F128 1.88, F99 1.91, F90 1.99, F124 2.08, F102 2.10", "Zn36": "F131 1.91, F119 1.92, F121 1.96, F118 2.06, F120 2.14", "Zn38": "F128 1.93, F132 1.93, F131 1.95, F123 2.15, F122 2.17, F121 2.22", "Zn22": "F127 1.92, F96 1.92, F97 1.97, F94 2.00, F95 2.18"}, "gap_eV": {"r²SCAN+rVV10": 3.79, "HSE06-D3(BJ)": 5.56}, "dipole_e_Å": 0.13, "positions_Å": "Zn22 13.20 4.50 13.74; Zn36 6.74 4.86 13.82; Zn38 6.72 7.88 14.09; Zn43 10.00 9.27 13.84; F86 9.79 6.23 11.87; F96 11.29 4.52 13.95; F99 11.41 7.98 13.91; F119 8.34 4.06 14.52"}, {"state": "Zn(Me₂amd)₂", "formula": "ZnC₈H₁₈N₄", "bonded_neighbours_Å": {"Zn1": "N6 2.02, N17 2.02, N21 2.02, N2 2.02, C19 2.42, C4 2.42"}, "bader_charges_e": {"Zn1": 1.22, "N2": -1.3, "N6": -1.3, "N17": -1.3, "N21": -1.3}, "homo_lumo_gap_eV": {"r²SCAN+rVV10": 4.28, "HSE06-D3(BJ)": 4.53}, "positions_Å": "Zn1 9.93 9.33 10.34; N2 8.19 8.30 10.17; C3 7.26 7.41 10.80; C4 8.04 8.75 8.93; C5 6.89 8.41 8.04; N6 9.03 9.55 8.54; C7 9.05 10.16 7.24; H8 6.26 7.85 10.92; H9 7.14 6.46 10.26; H10 7.62 7.17 11.80; H11 7.24 7.86 7.17; H12 6.42 9.33 7.66; H13 6.13 7.82 8.54; H14 9.98 10.72 7.13; H15 9.03 9.42 6.43; H16 8.22 10.86 7.07; N17 11.80 8.85 10.93; C18 12.92 7.96 10.80; C19 11.81 9.89 11.75; C20 12.99 10.21 12.62; N21 10.68 10.59 11.72; C22 10.46 11.75 12.54; H23 12.67 7.18 10.09; H24 13.19 7.47 11.75; H25 13.82 8.47 10.43; H26 12.85 11.13 13.18; H27 13.89 10.32 12.00; H28 13.18 9.39 13.31; H29 10.51 11.54 13.61; H30 11.16 12.57 12.33; H31 9.46 12.13 12.33"}, {"state": "ZnF₂", "formula": "ZnF₂", "bonded_neighbours_Å": {"Zn1": "F3 1.71, F2 1.71"}, "bader_charges_e": {"Zn1": 1.36, "F3": -0.68}}, {"state": "the surface without its Zn atom and 2 F, with its other metal atoms free to change sites", "formula": "Zn₄₇F₉₄", "other_starts_relaxed_by_dft_lie_higher_by_eV": [0.11], "bonded_neighbours_Å": {"Zn38": "F122 1.93, F86 1.97, F96 2.01, F120 2.03, F131 2.03", "F86": "Zn38 1.97, Zn15 2.03, Zn17 2.03", "F96": "Zn42 1.98, Zn38 2.01, Zn22 2.12", "F120": "Zn24 2.03, Zn43 2.03, Zn38 2.03", "Zn43": "F122 1.93, F90 1.97, F101 2.01, F120 2.03, F123 2.03", "Zn42": "F82 1.96, F96 1.98, F115 2.00, F93 2.01, F131 2.02", "Zn24": "F128 1.94, F127 1.94, F120 2.03, F98 2.03, F99 2.14, F97 2.14", "Zn36": "F119 1.88, F130 1.91, F117 2.01, F118 2.07, F131 2.07"}, "gap_eV": {"r²SCAN+rVV10": 3.79, "HSE06-D3(BJ)": 5.55}, "dipole_e_Å": 0.3}]}, "run_times": ["r²SCAN+rVV10 relaxation in our DFT code, with the learned potential PET-MAD choosing the steps, 15 runs (141 to 172 atoms): 34 to 552 s each on 16 vCPUs (AMD EPYC, AMD EPYC 9755, Intel Xeon).", "r²SCAN+rVV10 single point in our DFT code, with a search for lower electronic states, 15 runs (141 to 172 atoms): 64 to 285 s each on 16 vCPUs (AMD EPYC, AMD EPYC 9755, Intel Xeon, Intel Xeon 6975P-C).", "search for low forms with the learned potential PET-MAD and D3(BJ), 6 runs (141 to 172 atoms): 1,387 to 5,276 s each on 16 vCPUs (AMD EPYC, Intel Xeon).", "search for low forms with the learned potential PET-MAD and D3(BJ), 2 runs (141 to 144 atoms): 1,988 to 2,667 s each on 32 vCPUs (AMD EPYC, Intel Xeon).", "rev-vdW-DF2 single point in our DFT code, with a search for lower electronic states, 5 runs (141 to 172 atoms): 45 to 349 s each on 16 vCPUs (AMD EPYC, AMD EPYC 9755, Intel Xeon).", "RPBE single point in our DFT code, with a search for lower electronic states, 5 runs (141 to 172 atoms): 33 to 136 s each on 16 vCPUs (AMD EPYC, AMD EPYC 9755, Intel Xeon).", "HSE06-D3(BJ) single point in our DFT code, with a search for lower electronic states, 2 runs (141 to 144 atoms): 16 to 18 s each on one H200.", "ωB97M-V single point in our DFT code, with a search for lower electronic states, 2 runs (141 to 144 atoms): 42 to 44 s each on one H200.", "HSE06-D3(BJ) single point in our DFT code, with a search for lower electronic states, 3 runs (141 to 172 atoms): 18 to 22 s each on one H100.", "ωB97M-V single point in our DFT code, with a search for lower electronic states, 3 runs (141 to 172 atoms): 42 to 55 s each on one H100.", "search for a molecule's low forms with the learned potential OrbMol-v2, 4 runs (2 to 31 atoms): 10 to 80 s each on 8 vCPUs (AMD EPYC, Intel Xeon).", "r²SCAN+rVV10 relaxation of a molecule in our DFT code, with the learned potential OrbMol-v2 choosing the steps, 5 runs (2 to 31 atoms): 12 to 89 s each on 16 vCPUs (AMD EPYC).", "r²SCAN+rVV10 single point of a molecule in our DFT code, with a search for lower electronic states, 4 runs (2 to 16 atoms): 30 to 47 s each on 8 vCPUs (AMD EPYC).", "rev-vdW-DF2 single point of a molecule in our DFT code, with a search for lower electronic states, 3 runs (2 to 16 atoms): 16 to 47 s each on 8 vCPUs (AMD EPYC).", "RPBE single point of a molecule in our DFT code, with a search for lower electronic states, 3 runs (2 to 16 atoms): 9 to 29 s each on 8 vCPUs (AMD EPYC).", "HSE06-D3(BJ) single point of a molecule in our DFT code, with a search for lower electronic states (16 atoms): 27 s on 16 vCPUs (AMD EPYC).", "ωB97M-V single point of a molecule in our DFT code, with a search for lower electronic states (16 atoms): 129 s on 16 vCPUs (AMD EPYC).", "HSE06-D3(BJ) single point of a molecule in our DFT code, with a search for lower electronic states, 2 runs (2 to 3 atoms): 19 to 22 s each on 8 vCPUs (AMD EPYC).", "ωB97M-V single point of a molecule in our DFT code, with a search for lower electronic states, 2 runs (2 to 3 atoms): 60 to 66 s each on 8 vCPUs (AMD EPYC).", "r²SCAN+rVV10 single point of a molecule in our DFT code, with a search for lower electronic states (31 atoms): 50 s on 16 vCPUs (AMD EPYC).", "rev-vdW-DF2 single point of a molecule in our DFT code, with a search for lower electronic states (31 atoms): 47 s on 16 vCPUs (AMD EPYC).", "RPBE single point of a molecule in our DFT code, with a search for lower electronic states (31 atoms): 29 s on 16 vCPUs (Intel Xeon).", "HSE06-D3(BJ) single point of a molecule in our DFT code, with a search for lower electronic states (31 atoms): 15 s on one H200.", "ωB97M-V single point of a molecule in our DFT code, with a search for lower electronic states (31 atoms): 34 s on one H200.", "r²SCAN+rVV10 single point of the bulk crystal in our DFT code, with a search for lower electronic states (6 atoms): 3 s on 16 vCPUs (AMD EPYC).", "rev-vdW-DF2 single point of the bulk crystal in our DFT code, with a search for lower electronic states (6 atoms): 4 s on 16 vCPUs (AMD EPYC).", "RPBE single point of the bulk crystal in our DFT code, with a search for lower electronic states (6 atoms): 3 s on 16 vCPUs (AMD EPYC).", "HSE06-D3(BJ) single point of the bulk crystal in our DFT code, with a search for lower electronic states (6 atoms): 47 s on 16 vCPUs (AMD EPYC).", "ωB97M-V single point of the bulk crystal in our DFT code, with a search for lower electronic states (6 atoms): 15 s on one H200."]}